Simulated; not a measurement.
{"formula": "C4N2S2BrCl", "space_group": "Pnma", "property": "relaxed structure and formation energy", "method": {"name": "r²SCAN+rVV10", "program": "dft", "known_error": "On crystals of molecules or chains in our tests, it missed measured formation enthalpies by 0.07 eV per atom and volumes by 3% on average. Its competing phases and elements may have used any of our builds. Put on one zero, their energies agreed within 0.13 meV per atom in nine of ten, but about one magnetic run in fifty ended in another state."}, "notes": ["The hull is built from a list of measured and predicted phases of these elements, in the same method. Most of those were relaxed by a learned potential and then loosely by DFT, which in a few left the potential's cell as it was.", "The cohesive energy is relative to free atoms, and not to free molecules.", "A label such as C1 counts that element's sites, in the structure's order.", "Our list of phases has no other structure of this formula, so none was compared."], "caution": "Some of these results are doubtful; see the notes after them.", "structure": {"cell": {"a": 8.039, "b": 6.639, "c": 13.521}, "sites": [["C", "4c", 0.0085, 0.25, 0.0617], ["C", "4c", 0.1788, 0.25, 0.0799], ["C", "4c", 0.2933, 0.25, 0.9054], ["C", "4c", 0.3058, 0.25, 0.0122], ["N", "4c", 0.3644, 0.25, 0.4461], ["N", "4c", 0.4253, 0.25, 0.8512], ["S", "4c", 0.011, 0.25, 0.448], ["S", "4c", 0.1036, 0.25, 0.5924], ["Br", "4c", 0.2348, 0.25, 0.2163], ["Cl", "4c", 0.1043, 0.25, 0.8468]], "relaxed_in": "r²SCAN+rVV10", "before_relaxation": {"source": "a measured one from the Crystallography Open Database", "space_group": "Pnma", "cell": {"a": 8.123, "b": 6.732, "c": 13.599}, "sites": [["C", "4c", 0.013, 0.25, 0.0604], ["C", "4c", 0.1858, 0.25, 0.0797], ["C", "4c", 0.2978, 0.25, 0.9065], ["C", "4c", 0.3118, 0.25, 0.0122], ["N", "4c", 0.3739, 0.25, 0.4469], ["N", "4c", 0.4268, 0.25, 0.8515], ["S", "4c", 0.0157, 0.25, 0.4487], ["S", "4c", 0.1069, 0.25, 0.5925], ["Br", "4c", 0.2403, 0.25, 0.2153], ["Cl", "4c", 0.1097, 0.25, 0.8477]]}}, "values": {"formation_energy_eV_per_atom": 0.283, "energy_above_hull_meV_per_atom": 356, "cohesive_energy_eV_per_atom": 4.65, "band_gap_eV": 1.74, "gap_is_direct": false, "least_direct_gap_eV": 1.83, "density_g_per_cm3": 2.35, "volume_Å3_per_atom": 18.04, "magnetic_order": "none", "dimensions_of_bonding": 0, "is_polar": false, "nearest_neighbours_Å": {"C–N": 1.16, "C–C": 1.37, "N–S": 1.62, "C–Cl": 1.71, "C–S": 1.74, "C–Br": 1.9}, "neighbours": {"C1": "1 N at 1.16 Å and 1 C at 1.39 Å (N–C–C 175°)", "C2": "2 C at 1.37 and 1.39 Å (128° apart) and 1 Br at 1.90 Å", "C3": "1 N at 1.29 Å, 1 C at 1.45 Å (N–C–C 121°) and 1 Cl at 1.71 Å", "C4": "2 C at 1.37 and 1.45 Å (128° apart) and 1 S at 1.74 Å", "N1": "1 C at 1.16 Å", "N2": "1 C at 1.29 Å and 1 S at 1.62 Å (C–N–S 117°)", "S1": "1 C at 1.74 Å and 1 S at 2.09 Å (C–S–S 93°)", "S2": "1 N at 1.62 Å and 1 S at 2.09 Å (N–S–S 97°)", "Br": "1 C at 1.90 Å", "Cl": "1 C at 1.71 Å"}, "lowest_mixture_of_other_formulas": [{"formula": "C", "share_of_atoms": 0.4}, {"formula": "N2", "space_group": "P4_2/mnm", "share_of_atoms": 0.2, "formation_energy_eV_per_atom": -0.047, "structure_is_from": "the Materials Project"}, {"formula": "S2Br2", "space_group": "Aea2", "share_of_atoms": 0.2, "formation_energy_eV_per_atom": -0.05, "structure_is_from": "the Materials Project"}, {"formula": "S2Cl2", "space_group": "Fdd2", "share_of_atoms": 0.2, "formation_energy_eV_per_atom": -0.269, "structure_is_from": "the Materials Project"}], "energy_above_that_mixture_meV_per_atom": 356}, "measured": ["Measured at 100 K: a = 8.123 Å, b = 6.732 Å and c = 13.599 Å (Kalogirou et al., RSC Advances, 2014; COD 7239462). The relaxed volume is 3.0% smaller. In the measured cell, the relaxed fractional coordinates put every atom within 0.08 Å of its measured place. One C atom's nearest N in the measured crystal lies at 1.13 Å, and in the relaxed one those two lie 1.16 Å apart. Either the calculation or the measurement may be at fault, since published coordinates are often much less sure than the cell.", "Measured: volume 18.59 Å³/atom (100 K, diffraction)."], "notes_on_the_results": {"notes": ["DFT reaches this structure both by itself and after a learned potential has taken the relaxation's first steps. No distortion of lower symmetry was looked for, except any that an order of spins or orbitals brings, so the crystal may be unstable against one.", "The strongest bonds, judged by their lengths, form separate C₄N₂S₂BrCl groups, and the shortest contact between those is N–S at 2.84 Å.", "The formation energy is relative to graphite, N₂ molecules, orthorhombic S₈, solid Br₂ and Cl₂ molecules.", "The relaxed crystal is itself among the listed phases, and the Materials Project or the COD lists a sample in its space group.", "No moments survive from a start with parallel spins.", "The band gap is indirect, from Γ to the zone-boundary point k = (0.5, 0, 0). The least direct gap lies at a point near k = (0.23, 0, 0). Here k is in the reciprocal axes of the conventional cell.", "In our tests on crystals of molecules, so narrow a gap in r²SCAN+rVV10 was typically 25 to 40% narrower than HSE06's, which may itself be too narrow."]}, "run_times": {"relaxation_and_ground_state": ["The learned potential PET-MAD, first guess at the structure, which DFT may not use (40 atoms): 15 s on 4 vCPUs (Intel Xeon).", "r²SCAN+rVV10 single point, 2 runs (40 atoms, 18 k-points, spin-polarised): 13 to 17 s each on 16 vCPUs (AMD EPYC).", "r²SCAN+rVV10 relaxation, 4 runs (40 atoms): from 13 s (12 k-points, 5 steps) to 21 s (8 k-points, 8 steps) on 16 vCPUs (AMD EPYC), summing to 68 s.", "r²SCAN+rVV10 single point with band energies, 2 runs (40 atoms, 18 k-points): 16 s (bands at 38 k-points) and 25 s (bands at 81 k-points) on 16 vCPUs (AMD EPYC).", "Together these used 38 vCPU-minutes."]}}